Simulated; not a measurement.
{"formula": "Tl2BaCeCl8", "space_group": "Pmmm", "property": "band gap", "method": {"name": "HSE06, without phonons or spin–orbit coupling, but for the values that name the coupling", "program": "dft", "known_error": "In our three tests on gaps that end in an empty f level, HSE06 without spin–orbit coupling lay 0 to 1.1 eV above the measured optical gap."}, "notes": ["The change that spin–orbit coupling makes to the gap is from HSE06 made self-consistent with it.", "In our tests on five halides of Tl or Pb, HSE06's gap with the coupling was 0.4 to 1.0 eV narrower than the measured one.", "Coordinates of k are in the reciprocal axes of the conventional cell."], "values": {"band_gap_eV": 1.09, "gap_type": "indirect", "valence_top_at": "zone-boundary point k = (0, 0.5, 0)", "conduction_bottom_at": "zone-boundary point k = (0.5, 0.5, 0.5)", "least_direct_gap_eV": 1.12, "least_direct_gap_at": "zone-boundary point k = (0, 0.5, 0)", "band_gap_with_spin_orbit_eV": 0.98, "gap_type_with_spin_orbit": "indirect, but nearly direct", "least_direct_gap_with_spin_orbit_eV": 1.0}, "structure": {"cell": {"a": 4.906, "b": 7.438, "c": 9.854}, "sites": [["Tl", "2q", 0, 0, 0.2503], ["Ba", "1f", 0.5, 0.5, 0], ["Ce", "1h", 0.5, 0.5, 0.5], ["Cl", "2m", 0, 0.2488, 0], ["Cl", "2n", 0, 0.2942, 0.5], ["Cl", "4v", 0.5, 0.2769, 0.2809]], "relaxed_in": "r²SCAN+rVV10", "starting_structure": "a calculated one from the Alexandria database"}, "ground_state": {"method": "r²SCAN+rVV10", "program": "dft", "energy_above_hull_meV_per_atom": 62, "band_gap_eV": 0.4, "band_gap_with_spin_orbit_eV": 0.3, "magnetic_order": "none"}, "notes_on_the_results": {"notes": ["The coupling changes the ground state's gap by at most a third, and on average narrows its direct gaps by under a third of the least one, so the bands are taken not to be inverted by it.", "The remaining notes are on the crystal's structure and ground state.", "The crystal's relaxation began in space group P2/m with 12 atoms in the primitive cell, and ended within 0.03 Å of the higher symmetry of space group Pmmm."]}, "run_times": {"this_property": ["HSE06 single point with band energies (12 atoms, 54 k-points, bands at 6 k-points): 81 s on 32 vCPUs (AMD EPYC).", "HSE06 single point with band energies, 2 runs (12 atoms): 57 s (12 k-points, bands at 6 k-points) and 4.6 min (45 k-points, bands at 7 k-points) on 16 vCPUs.", "HSE06+SOC single point with band energies, 2 runs (12 atoms, 45 k-points): 7.0 min (bands at 2 k-points) and 22 min (bands at 9 k-points) on 32 vCPUs (AMD EPYC).", "Together these used 17 vCPU-hours."]}}